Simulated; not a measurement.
{"formula": "CuAu4Zn2Sn", "space_group": "R-3m", "property": "plasma frequency and Fermi velocity", "method": {"name": "r²SCAN", "program": "The DFT code and BoltzTraP2 26.3.1", "known_error": "In our tests on 28 metals, its plasma frequencies missed the measured ones by 13% in the median and were mostly too high, most of all in the magnets Fe and FeSn, at 1.7 and 2.6 times the measured."}, "notes": ["BoltzTraP2 interpolated the bands from 438 irreducible k-points. The sums over the Fermi surface are at 300 K, without spin–orbit coupling. The plasma frequency is Drude's, unscreened. All electrons are taken to have one mean free path λ, which isn't calculated. Correlations that make electrons heavier are left out."], "values": {"plasma_frequency_eV": 7.42, "rms_fermi_velocity_1e5_m_per_s": 11.1, "resistivity_times_mean_free_path_1e-16_ohm_m2": 10.4, "lowest_plasma_frequency_eV": 7.39, "highest_plasma_frequency_eV": 7.46, "resistivity_times_mean_free_path_along_best_axis_1e-16_ohm_m2": 10.3, "resistivity_times_mean_free_path_along_worst_axis_1e-16_ohm_m2": 10.5}, "structure": {"cell": {"a": 4.373, "c": 25.041}, "sites": [["Cu", "3a", 0, 0, 0], ["Au", "6c", 0, 0, 0.109], ["Au", "6c", 0, 0, 0.3722], ["Zn", "6c", 0, 0, 0.2648], ["Sn", "3b", 0, 0, 0.5]], "relaxed_in": "r²SCAN", "starting_structure": "a calculated one from the Alexandria database"}, "ground_state": {"method": "r²SCAN", "program": "dft", "energy_above_hull_meV_per_atom": 75, "magnetic_order": "none"}, "notes_on_the_results": {"notes": ["The plasma frequency is 7.39 eV in the ab plane and 7.46 along c, with a root mean square of 7.42. On their own k-mesh, these sums have 0.29 states per eV and atom at the Fermi level.", "The resistivity times λ is 10.5 × 10⁻¹⁶ Ω m² in the ab plane and 10.3 along c, with a harmonic mean of 10.4."]}, "run_times": {"this_property": ["r²SCAN single point with band energies (8 atoms, 392 k-points, bands at 66 k-points): 22 s on 4 vCPUs (AMD EPYC).", "r²SCAN single point with band energies, 4 runs (8 atoms, 392 k-points): from 11 s (bands at 169 k-points) to 20 s (bands at 438 k-points) on 16 vCPUs (AMD EPYC), summing to 59 s.", "BoltzTraP2, band interpolation and Boltzmann transport, 3 runs (8 atoms, 6 bands): from 15 s (66 irreducible k-points) to 18 s (438 irreducible k-points) on 4 vCPUs (AMD EPYC), summing to 49 s.", "Together these used 20 vCPU-minutes."]}}